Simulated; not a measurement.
{"material": "amorphous SiO₂/largely crystalline HfO₂ with an oxide layer of Tm, at 3.6×10¹⁴ cations/cm²", "family": "thinner and thicker dipole layers between amorphous silica and largely crystalline hafnia", "design": {"dopant": "Tm", "codopant": null, "share": 50, "cations": 4}, "added_cations_1e14_per_cm2": {"Tm": 3.63}, "method": "Learned potentials made this structure. NEP89 quenched the two films, and PET-MAD relaxed them, and then, with every mass set to 25 u, melted the middle of the stack at 5000 K, held it at 3200 K for 4.5 ps, cooled it to 1400 K in 9 ps and then to 100 K, and relaxed it. r²SCAN in our DFT code at 500 eV (PAW, Γ point, dipole correction) then relaxed it for up to 12 steps, towards 0.12 eV/Å. Atoms tagged 0 stayed where the potentials put them, and those tagged 2 moved as one body. The undoped stacks' and crystalline oxides' values were calculated beforehand in our DFT code, with the same PAW files. A threshold shift is the vacuum step of a blank, which is the same stack with a layer of HfO₂, less this stack's. The learned potential is poor for open 4f shells, so it melted Lu in place of Tm, and only the DFT relaxation tells the two apart. There Tm is trivalent, with its 4f electrons held in the core, so their levels are left out of the gap. The blank's layer has as many cations as this one. What HSE06 adds to the blank is taken from a blank with eight. No cell was tested for whether bonds still join the silica to the hafnia.", "check_against_measurements": "At this dose the method failed its check. With La, Al and Y, mean shifts from the blank were 0.165 V off, where predicting no shift gives 0.166, though the three came out in the measured order. From the stack with no layer, which wasn't the check's zero, they were 0.05 V off. The measured values were interpolated or scaled from other doses, and the other elements and quantities are unchecked at this one. No measured shift was compared for Tm.", "limits": "There is no silicon channel, gate metal or fixed charge, and the layer was put at the interface by hand. The potentials have no explicit long-range electrostatics. PET-MAD's energies favour large dipoles more than r²SCAN's do, so it probably exaggerates differences between layers. The slab's free faces can set its gap. The melt's height is fixed by an assumed volume for each oxide, which the added thickness mostly repeats.", "note": "This is one small glass. Its step scatters from glass to glass by 0.6 to 1.2 V, depending on the layer, so only the mean of many is a prediction. A state's shares are as our DFT code divides it among the atoms, and another division would give other shares.", "caution": "Some of these results are doubtful; see the notes after them.", "zero_of_the_shifts": "The blank only adds HfO₂ to HfO₂, which should shift nothing, yet its vacuum step lies 0.21 ± 0.05 V from that of the stack with no layer, for an unknown cause. So the zero of these shifts is unsure by about that much, and those from the blank were mostly more negative than the measured ones. This layer's mean shift is negative from the blank and positive from the stack with no layer, so the calculation doesn't show which way it moves a threshold.", "threshold_shift_of_all_cells_V": {"mean": -0.012, "standard_error": 0.068, "cells": 128, "mean_from_the_stack_with_no_layer": 0.201}, "r2SCAN": {"vacuum_step_hafnia_less_silica_eV": -1.982, "slab_gap_eV": 3.641, "highest_filled_state_shares": {"Si": 0.03, "O": 0.95, "Hf": 0.0, "Tm": 0.02}, "lowest_empty_state_shares": {"Si": 0.0, "O": 0.45, "Hf": 0.53, "Tm": 0.01}, "threshold_shift_V": 0.119, "largest_force_left_eV_per_angstrom": 0.109, "dopants": {"Tm": {"effective_coordination_number": 4.75, "oxygen_bond_angstrom": 2.183, "share_of_its_oxygens_on_Si": 0.67, "share_of_its_oxygens_on_Hf": 0.61}}, "Si_O_Si_bridges": 38, "oxygens_on_one_Si": 20, "O_O_bonds": 0}, "structure_from_the_learned_potentials": {"cell_angstrom": [10.5, 10.5, 28.0], "elements": "Si O Si O O O O O O Si O O O O Si Si O Si O Si O O O O Si O Si Si O O Si O O Si Si Si O O O Si O Si O O O Si Si Si Si O O O O O O O O O O O Si Si O O Si O O Si O O O O Hf O O O O O O O O O O O Hf Hf Hf O Hf O O O O O Hf Hf O O Hf O Hf O O O Hf O O O O Hf Hf O O Hf O O O O Hf Hf O O Hf Hf O O Hf O O Hf O O O Hf Hf O O O Hf O Hf O Hf O Tm O O O Tm Tm O O Tm O", "tags": "1110101011001010111000011000011000001001101011011110011011100010000111001111212221121112122211122121222212112221222121112112111221111221122122221111111111", "positions_angstrom": [[6.513, 9.326, 11.05], [7.37, 0.772, 14.802], [3.626, 9.033, 14.134], [9.895, 1.526, 6.317], [4.572, 2.865, 10.375], [2.95, 8.216, 5.595], [0.472, 6.389, 14.177], [3.954, 6.67, 9.019], [6.21, 3.774, 16.984], [7.956, 8.864, 17.164], [7.539, 0.433, 5.548], [5.524, 9.154, 5.52], [1.425, 7.696, 12.047], [8.316, 4.594, 7.96], [0.911, 7.801, 13.544], [4.426, 3.384, 8.842], [9.898, 3.098, 11.87], [7.205, 4.628, 9.139], [10.368, 0.914, 10.471], [0.412, 2.685, 6.86], [1.203, 8.597, 7.506], [1.874, 0.763, 8.484], [1.94, 2.366, 6.443], [7.069, 6.102, 9.845], [7.226, 6.41, 11.448], [10.326, 4.081, 6.295], [7.068, 9.426, 5.99], [8.041, 10.284, 8.589], [0.317, 2.795, 8.488], [5.27, 8.734, 10.214], [10.09, 1.478, 11.978], [9.375, 7.399, 7.54], [2.1, 6.208, 7.089], [9.219, 7.242, 5.922], [4.06, 9.236, 6.249], [2.875, 1.327, 7.294], [0.428, 0.937, 13.317], [3.12, 4.274, 8.514], [8.546, 5.795, 5.597], [8.498, 3.95, 11.766], [10.067, 0.939, 16.025], [1.636, 7.568, 6.316], [7.311, 8.042, 11.696], [5.764, 4.244, 8.489], [7.762, 3.646, 10.33], [4.08, 2.973, 14.62], [8.265, 1.59, 6.425], [4.083, 8.259, 9.253], [1.46, 7.649, 10.435], [9.739, 5.241, 16.297], [7.584, 10.081, 10.092], [0.289, 7.352, 5.39], [3.415, 0.221, 6.25], [1.919, 2.232, 10.732], [2.681, 8.638, 10.009], [9.588, 9.929, 8.254], [8.622, 5.587, 11.882], [5.977, 0.002, 12.04], [10.035, 8.658, 13.838], [7.849, 1.303, 8.004], [10.303, 8.498, 8.303], [2.657, 5.803, 8.563], [1.614, 6.165, 9.773], [7.112, 9.356, 7.622], [8.732, 4.411, 6.416], [4.313, 8.902, 7.8], [8.168, 8.371, 5.388], [1.0, 1.708, 9.534], [4.486, 7.851, 13.552], [0.042, 8.173, 9.869], [4.19, 2.051, 7.94], [7.878, 3.098, 5.924], [6.811, 1.529, 13.103], [2.742, 6.42, 16.784], [0.493, 5.994, 18.9], [3.334, 10.492, 13.465], [0.691, 4.319, 22.611], [8.683, 0.772, 12.529], [4.193, 4.319, 22.611], [0.692, 9.568, 22.611], [9.444, 1.91, 20.602], [9.055, 9.666, 18.046], [7.376, 5.205, 18.969], [7.693, 9.567, 22.61], [7.772, 5.099, 16.994], [4.264, 4.695, 17.267], [9.388, 7.032, 15.236], [4.194, 9.568, 22.611], [5.5, 7.385, 18.476], [5.943, 9.885, 20.791], [5.941, 1.912, 20.602], [9.444, 9.884, 20.79], [4.324, 5.835, 18.964], [5.076, 2.499, 13.432], [1.063, 5.409, 17.134], [2.442, 8.417, 22.182], [4.189, 7.127, 22.549], [3.996, 8.559, 18.185], [9.444, 3.168, 22.184], [4.322, 4.516, 15.097], [4.193, 5.752, 21.081], [7.695, 4.318, 22.612], [7.695, 7.126, 22.552], [4.194, 1.878, 22.558], [10.171, 7.926, 18.703], [2.442, 4.637, 20.793], [0.677, 1.32, 18.839], [4.118, 0.673, 18.97], [9.444, 4.632, 20.789], [5.943, 3.167, 22.185], [9.444, 8.417, 22.182], [8.36, 8.917, 15.601], [0.693, 7.126, 22.555], [4.194, 0.505, 21.086], [2.437, 7.163, 20.597], [8.607, 3.252, 17.724], [0.694, 1.877, 22.557], [4.084, 1.931, 15.881], [6.563, 3.105, 18.895], [9.212, 0.034, 14.467], [2.445, 1.915, 20.603], [0.345, 7.575, 16.719], [2.364, 8.535, 17.026], [2.443, 3.169, 22.186], [5.697, 6.277, 16.823], [7.631, 6.104, 15.08], [9.374, 1.426, 17.974], [5.944, 4.635, 20.793], [5.944, 7.161, 20.599], [2.609, 1.881, 18.45], [1.274, 8.915, 18.657], [2.213, 3.745, 17.399], [7.494, 1.225, 18.827], [7.694, 0.502, 21.084], [0.692, 5.754, 21.081], [8.306, 7.293, 17.581], [6.443, 9.154, 17.556], [7.693, 1.876, 22.553], [0.694, 0.505, 21.085], [7.616, 3.317, 12.953], [7.695, 5.752, 21.082], [9.446, 7.16, 20.599], [5.943, 8.418, 22.181], [2.444, 9.889, 20.794], [5.565, 6.192, 14.29], [2.435, 0.288, 16.966], [2.023, 8.553, 14.523], [6.072, 5.81, 12.368], [4.817, 0.094, 17.081], [3.567, 1.825, 11.847], [2.653, 2.729, 13.854], [4.483, 3.165, 18.605], [1.974, 1.014, 14.887], [4.036, 9.207, 15.705]]}, "structure_after_r2SCAN": {"cell_angstrom": [10.5, 10.5, 28.0], "elements": "Si O Si O O O O O O Si O O O O Si Si O Si O Si O O O O Si O Si Si O O Si O O Si Si Si O O O Si O Si O O O Si Si Si Si O O O O O O O O O O O Si Si O O Si O O Si O O O O Hf O O O O O O O O O O O Hf Hf Hf O Hf O O O O O Hf Hf O O Hf O Hf O O O Hf O O O O Hf Hf O O Hf O O O O Hf Hf O O Hf Hf O O Hf O O Hf O O O Hf Hf O O O Hf O Hf O Hf O Tm O O O Tm Tm O O Tm O", "tags": "1110101011001010111000011000011000001001101011011110011011100010000111001111212221121112122211122121222212112221222121112112111221111221122122221111111111", "positions_angstrom": [[6.453, 9.381, 11.035], [7.249, 0.851, 14.683], [3.456, 9.125, 13.929], [9.895, 1.526, 6.317], [4.578, 2.859, 10.36], [2.95, 8.216, 5.595], [0.423, 6.406, 14.13], [3.954, 6.67, 9.019], [5.908, 3.855, 16.663], [7.717, 8.935, 16.822], [7.539, 0.433, 5.548], [5.524, 9.154, 5.52], [1.43, 7.645, 12.008], [8.316, 4.594, 7.96], [0.822, 7.812, 13.453], [4.426, 3.384, 8.842], [9.824, 3.173, 11.822], [7.192, 4.68, 9.116], [10.261, 0.949, 10.364], [0.412, 2.685, 6.86], [1.203, 8.597, 7.506], [1.874, 0.763, 8.484], [1.94, 2.366, 6.443], [7.103, 6.187, 9.768], [7.153, 6.48, 11.377], [10.326, 4.081, 6.295], [7.068, 9.426, 5.99], [8.041, 10.284, 8.589], [0.317, 2.795, 8.488], [5.244, 8.751, 10.195], [9.962, 1.548, 11.838], [9.375, 7.399, 7.54], [2.1, 6.208, 7.089], [9.219, 7.242, 5.922], [4.06, 9.236, 6.249], [2.875, 1.327, 7.294], [0.266, 0.911, 13.13], [3.12, 4.274, 8.514], [8.546, 5.795, 5.597], [8.434, 4.047, 11.776], [9.924, 1.008, 15.742], [1.636, 7.568, 6.316], [7.226, 8.099, 11.729], [5.764, 4.244, 8.489], [7.696, 3.732, 10.353], [3.842, 3.076, 14.416], [8.265, 1.59, 6.425], [4.068, 8.257, 9.241], [1.451, 7.635, 10.402], [9.443, 5.321, 16.006], [7.565, 10.08, 10.088], [0.289, 7.352, 5.39], [3.415, 0.221, 6.25], [1.832, 2.233, 10.715], [2.661, 8.639, 9.985], [9.588, 9.929, 8.254], [8.54, 5.688, 11.916], [5.872, 0.087, 11.971], [9.912, 8.645, 13.595], [7.849, 1.303, 8.004], [10.303, 8.498, 8.303], [2.657, 5.803, 8.563], [1.6, 6.152, 9.755], [7.112, 9.356, 7.622], [8.732, 4.411, 6.416], [4.313, 8.902, 7.8], [8.168, 8.371, 5.388], [0.964, 1.695, 9.498], [4.225, 7.943, 13.238], [0.029, 8.173, 9.868], [4.19, 2.051, 7.94], [7.878, 3.098, 5.924], [6.696, 1.658, 13.018], [2.517, 6.555, 16.503], [0.247, 6.093, 18.543], [3.141, 10.575, 13.286], [0.412, 4.448, 22.268], [8.522, 0.886, 12.366], [3.914, 4.448, 22.268], [0.413, 9.697, 22.268], [9.165, 2.039, 20.259], [8.81, 9.772, 17.677], [7.107, 5.292, 18.634], [7.414, 9.696, 22.268], [7.486, 5.172, 16.661], [3.967, 4.825, 16.98], [9.136, 7.065, 14.906], [3.915, 9.696, 22.268], [5.261, 7.498, 18.145], [5.664, 10.014, 20.448], [5.662, 2.041, 20.259], [9.165, 10.013, 20.448], [4.064, 5.981, 18.646], [4.937, 2.56, 13.345], [0.81, 5.557, 16.744], [2.163, 8.546, 21.839], [3.91, 7.256, 22.206], [3.786, 8.716, 17.928], [9.165, 3.297, 21.841], [4.023, 4.635, 14.826], [3.914, 5.882, 20.738], [7.416, 4.447, 22.269], [7.416, 7.255, 22.209], [3.915, 2.007, 22.215], [9.913, 8.014, 18.363], [2.164, 4.766, 20.45], [0.417, 1.445, 18.491], [3.87, 0.829, 18.661], [9.165, 4.761, 20.446], [5.664, 3.296, 21.842], [9.165, 8.546, 21.839], [8.121, 8.944, 15.257], [0.414, 7.255, 22.212], [3.915, 0.634, 20.743], [2.158, 7.292, 20.254], [8.3, 3.307, 17.384], [0.415, 2.006, 22.214], [3.787, 2.083, 15.717], [6.29, 3.199, 18.556], [9.06, 0.054, 14.232], [2.166, 2.044, 20.26], [0.073, 7.687, 16.414], [2.149, 8.663, 16.779], [2.164, 3.298, 21.843], [5.43, 6.378, 16.497], [7.361, 6.183, 14.781], [9.107, 1.508, 17.652], [5.665, 4.764, 20.45], [5.665, 7.29, 20.256], [2.363, 2.019, 18.122], [1.006, 9.008, 18.372], [1.931, 3.874, 17.056], [7.205, 1.299, 18.5], [7.415, 0.632, 20.741], [0.414, 5.883, 20.738], [8.041, 7.378, 17.271], [6.219, 9.242, 17.241], [7.414, 2.005, 22.21], [0.416, 0.634, 20.742], [7.563, 3.422, 12.977], [7.416, 5.881, 20.739], [9.167, 7.289, 20.256], [5.664, 8.547, 21.838], [2.165, 10.018, 20.451], [5.288, 6.304, 14.048], [2.229, 0.331, 16.693], [1.858, 8.682, 14.419], [5.929, 5.843, 12.169], [4.637, 0.218, 16.818], [3.518, 1.749, 11.737], [2.471, 2.779, 13.6], [4.188, 3.322, 18.338], [1.736, 1.118, 14.692], [3.966, 9.269, 15.457]]}, "notes_on_the_results": {"known_limit": "Where our DFT code holds a lanthanide's 4f shell in the core, it uses pslibrary's PAW files with an added f projector. That projector was set by agreement with VASP, so a repeat in VASP isn't wholly independent. "}, "run_times": ["melt and quench of 2 cells with the learned potential PET-MAD, 64 runs (154 atoms): 1,906 to 5,126 s each on 4 vCPUs (AMD EPYC, Intel Xeon).", "r²SCAN relaxation in our DFT code, 128 runs (154 atoms): 114 to 823 s each on 16 vCPUs (AMD EPYC, Intel Xeon).", "HSE06 single point in our DFT code, 4 runs (154 atoms): 477 to 564 s each on 16 vCPUs (AMD EPYC)."]}